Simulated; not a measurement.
{"material": "amorphous SiO₂/largely crystalline HfO₂ with an oxide layer of 75% Ta and 25% Nb", "family": "dipole layers between amorphous silica and largely crystalline hafnia", "design": {"dopant": "Ta", "codopant": "Nb", "share": 25}, "added_cations_1e14_per_cm2": {"Nb": 1.81, "Ta": 5.44}, "method": "Learned potentials made this structure. NEP89 quenched the two films, and PET-MAD relaxed them, and then, with every mass set to 25 u, melted the middle of the stack at 5000 K, held it at 3200 K for 4.5 ps, cooled it to 1400 K in 9 ps and then to 100 K, and relaxed it. r²SCAN at 500 eV (PAW, Γ point, dipole correction) then relaxed it for up to 12 steps, towards 0.12 eV/Å. Atoms tagged 0 stayed where the potentials put them, and those tagged 2 moved as one body. The undoped stacks' and crystalline oxides' values were calculated beforehand in the DFT code, with the same PAW files. A threshold shift is the vacuum step of a blank, which is the same stack with a layer of HfO₂, less this stack's.", "check_against_measurements": "This method missed its check: for six elements, differences between mean shifts were 0.32 V off, where 0.25 was allowed and predicting no change gives 0.44. That supports a large change's direction, and not its size. The other quantities are unchecked. No measured shift was compared for Nb.", "limits": "There is no silicon channel, gate metal or fixed charge, and the layer was put at the interface by hand. The potentials have no explicit long-range electrostatics. PET-MAD's energies favour large dipoles more than r²SCAN's do, so it probably exaggerates differences between layers. The slab's free faces can set its gap. The melt's height is fixed by an assumed volume for each oxide, which the added thickness mostly repeats.", "note": "This is one small glass. Its step scatters from glass to glass by 0.6 to 1.2 V, depending on the layer, so only the mean of many is a prediction. A state's shares are as the DFT code divides it among the atoms, and another division would give other shares.", "zero_of_the_shifts": "The blank only adds HfO₂ to HfO₂, which should shift nothing, yet its vacuum step lies 0.26 ± 0.05 V from that of the stack with no layer, for an unknown cause. So the zero of these shifts is unsure by about that much, and those from the blank were mostly more negative than the measured ones. This layer's mean shift is negative from the blank and positive from the stack with no layer, so the calculation doesn't show which way it moves a threshold.", "threshold_shift_of_all_cells_V": {"mean": -0.196, "standard_error": 0.076, "cells": 127, "mean_from_the_stack_with_no_layer": 0.067}, "r2SCAN": {"vacuum_step_hafnia_less_silica_eV": -1.101, "slab_gap_eV": 3.422, "highest_filled_state_shares": {"O": 0.95, "Si": 0.0, "Hf": 0.05, "Ta": 0.01, "Nb": 0.0}, "lowest_empty_state_shares": {"O": 0.33, "Si": 0.01, "Hf": 0.02, "Ta": 0.08, "Nb": 0.57}, "threshold_shift_V": -0.69, "largest_force_left_eV_per_angstrom": 0.099, "dopants": {"Nb": {"effective_coordination_number": 4.38, "oxygen_bond_angstrom": 1.899, "share_of_its_oxygens_on_Si": 0.22, "share_of_its_oxygens_on_Hf": 0.22}, "Ta": {"effective_coordination_number": 4.96, "oxygen_bond_angstrom": 1.944, "share_of_its_oxygens_on_Si": 0.23, "share_of_its_oxygens_on_Hf": 0.42}}, "Si_O_Si_bridges": 44, "oxygens_on_one_Si": 8, "O_O_bonds": 0}, "structure_from_the_learned_potentials": {"cell_angstrom": [10.5, 10.5, 30.0], "elements": "O O Si O Si O Si O O O O Si O Si O O Si O O O O O O Si O O O O Si O O O Si Si Si O O Si O O Si O Si O O Si Si O O Si O Si Si O Si Si O O O O O O O O O O O Si O O Si Si Hf O O Hf O Hf Hf O O O O O O Hf O Hf O O O O O Hf Hf O Hf Hf O O Hf Hf O O Hf Hf Hf O O Hf O Hf O O O O O O Hf Hf O O O Hf O Hf O O O O O O O O O O O O Hf O O O Hf Hf O Ta O O O Nb O Ta O Ta O Ta O Nb Ta O O O O O O Ta O O O O O O", "tags": "1110001100010010101011111100111101111010010011000101000010111001101101012222221122122222112122221221112112112121112222121212112111211111211211211111111111111111111111111111", "positions_angstrom": [[7.18, 2.945, 10.699], [3.214, 5.706, 9.982], [0.442, 6.168, 10.878], [10.055, 2.446, 9.089], [4.059, 4.326, 6.139], [10.076, 6.903, 7.931], [3.12, 6.252, 11.506], [7.73, 1.831, 13.136], [9.13, 8.247, 6.052], [6.52, 6.773, 7.894], [8.006, 0.011, 5.984], [4.403, 8.767, 10.591], [5.602, 4.932, 6.073], [1.937, 6.441, 5.831], [1.026, 7.354, 9.898], [5.473, 0.71, 6.721], [5.134, 4.986, 13.566], [7.048, 4.171, 8.126], [5.698, 6.226, 14.396], [9.766, 10.467, 7.837], [9.246, 0.478, 10.367], [5.511, 7.858, 9.909], [3.564, 9.525, 9.422], [2.848, 0.493, 9.442], [4.982, 3.878, 9.72], [9.523, 6.485, 11.547], [3.003, 5.303, 5.293], [2.064, 6.485, 7.456], [0.226, 0.736, 11.018], [6.38, 4.15, 12.937], [2.222, 3.318, 9.528], [4.096, 5.383, 12.418], [3.913, 1.186, 6.565], [8.003, 6.721, 11.068], [6.602, 4.124, 9.713], [5.133, 9.877, 11.516], [1.59, 6.037, 12.013], [9.46, 9.825, 6.347], [7.165, 5.475, 10.445], [7.665, 1.368, 8.179], [1.809, 9.397, 6.088], [8.093, 7.822, 9.872], [6.841, 5.403, 7.07], [6.835, 9.361, 8.097], [7.296, 7.336, 12.376], [0.655, 3.23, 10.001], [6.793, 7.977, 8.953], [0.389, 10.054, 5.563], [3.007, 0.001, 5.856], [4.358, 0.702, 12.023], [3.948, 2.685, 5.847], [3.49, 4.312, 9.21], [1.074, 7.456, 8.291], [0.328, 6.162, 5.526], [9.141, 1.09, 8.853], [9.542, 6.713, 6.404], [3.64, 0.227, 13.419], [3.537, 4.511, 7.62], [3.436, 1.204, 10.793], [5.303, 1.932, 12.324], [0.19, 4.764, 10.115], [3.166, 1.264, 8.011], [1.465, 8.93, 7.651], [0.558, 2.311, 11.353], [3.488, 7.823, 11.529], [2.218, 7.992, 5.326], [0.306, 10.393, 12.382], [6.701, 2.719, 12.248], [8.254, 5.712, 6.291], [1.285, 0.301, 9.843], [6.946, 0.243, 7.227], [0.325, 0.164, 13.971], [9.865, 8.834, 24.27], [2.862, 2.337, 22.701], [8.11, 4.741, 24.696], [8.114, 0.927, 23.181], [9.86, 2.339, 22.698], [4.612, 0.927, 23.184], [4.438, 5.232, 18.986], [8.131, 1.143, 21.101], [2.862, 7.585, 22.685], [1.113, 9.979, 24.702], [3.712, 9.036, 15.886], [8.116, 9.983, 24.702], [9.864, 5.058, 22.882], [6.364, 8.836, 24.274], [6.362, 10.312, 22.892], [1.115, 6.173, 23.164], [8.15, 3.74, 21.113], [8.141, 6.633, 21.118], [4.61, 9.983, 24.707], [9.8, 9.853, 19.529], [9.868, 7.585, 22.682], [2.864, 3.59, 24.283], [6.363, 3.594, 24.278], [8.111, 2.297, 24.654], [3.06, 2.557, 20.562], [9.862, 3.592, 24.28], [9.865, 10.312, 22.886], [6.661, 3.567, 16.151], [4.701, 10.402, 19.425], [8.307, 5.17, 19.611], [4.615, 2.295, 24.658], [0.963, 10.046, 17.22], [6.205, 7.492, 20.574], [1.113, 0.926, 23.18], [9.659, 2.368, 20.574], [4.806, 3.648, 20.354], [1.113, 7.537, 24.64], [9.746, 8.102, 20.598], [1.114, 4.735, 24.698], [1.002, 5.574, 19.16], [4.421, 6.33, 21.069], [1.238, 8.877, 20.592], [6.363, 5.059, 22.876], [8.116, 7.543, 24.636], [6.358, 2.338, 22.697], [2.865, 5.056, 22.884], [3.036, 7.783, 20.418], [8.114, 6.176, 23.162], [3.049, 9.239, 18.882], [4.615, 4.74, 24.698], [6.928, 9.491, 14.178], [2.863, 8.834, 24.272], [1.051, 1.456, 20.794], [5.069, 8.052, 17.023], [1.109, 2.292, 24.655], [5.991, 9.585, 17.9], [4.722, 9.031, 20.894], [8.141, 5.794, 14.766], [6.365, 7.588, 22.684], [9.649, 3.309, 16.483], [2.386, 4.106, 19.563], [3.044, 1.178, 19.116], [7.327, 3.432, 18.845], [7.761, 0.948, 16.63], [4.617, 7.542, 24.636], [6.829, 7.619, 16.089], [6.505, 2.515, 20.574], [2.863, 10.31, 22.889], [7.65, 8.857, 19.936], [4.701, 1.222, 21.069], [4.614, 6.174, 23.163], [1.367, 10.359, 19.156], [5.188, 5.916, 17.056], [4.74, 2.825, 16.008], [4.899, 7.498, 18.945], [6.379, 5.705, 19.591], [8.164, 5.442, 17.533], [7.453, 0.666, 14.661], [6.47, 1.002, 19.175], [10.423, 8.664, 16.302], [4.309, 3.996, 14.624], [8.031, 10.254, 18.59], [1.188, 6.358, 20.974], [6.928, 5.542, 16.212], [5.773, 1.41, 15.107], [8.258, 2.706, 17.286], [2.829, 0.022, 15.092], [3.433, 1.418, 16.19], [9.767, 6.706, 19.224], [9.137, 1.493, 18.676], [4.389, 3.571, 17.644], [9.316, 8.13, 14.692], [1.398, 1.252, 14.458], [7.621, 7.564, 14.241], [1.126, 9.361, 14.706], [10.129, 4.036, 19.454], [0.571, 7.175, 16.999], [2.744, 6.472, 18.791], [9.392, 0.322, 14.646], [8.812, 9.14, 17.26]]}, "structure_after_r2SCAN": {"cell_angstrom": [10.5, 10.5, 30.0], "elements": "O O Si O Si O Si O O O O Si O Si O O Si O O O O O O Si O O O O Si O O O Si Si Si O O Si O O Si O Si O O Si Si O O Si O Si Si O Si Si O O O O O O O O O O O Si O O Si Si Hf O O Hf O Hf Hf O O O O O O Hf O Hf O O O O O Hf Hf O Hf Hf O O Hf Hf O O Hf Hf Hf O O Hf O Hf O O O O O O Hf Hf O O O Hf O Hf O O O O O O O O O O O O Hf O O O Hf Hf O Ta O O O Nb O Ta O Ta O Ta O Nb Ta O O O O O O Ta O O O O O O", "tags": "1110001100010010101011111100111101111010010011000101000010111001101101012222221122122222112122221221112112112121112222121212112111211111211211211111111111111111111111111111", "positions_angstrom": [[7.243, 3.008, 10.707], [3.256, 5.713, 9.997], [0.474, 6.166, 10.881], [10.055, 2.446, 9.089], [4.059, 4.326, 6.139], [10.076, 6.903, 7.931], [3.161, 6.285, 11.516], [7.86, 1.983, 13.166], [9.13, 8.247, 6.052], [6.52, 6.773, 7.894], [8.006, 0.011, 5.984], [4.431, 8.796, 10.597], [5.602, 4.932, 6.073], [1.937, 6.441, 5.831], [1.042, 7.353, 9.895], [5.473, 0.71, 6.721], [5.238, 5.121, 13.589], [7.048, 4.171, 8.126], [5.838, 6.363, 14.394], [9.766, 10.467, 7.837], [9.27, 0.471, 10.363], [5.522, 7.862, 9.918], [3.603, 9.556, 9.424], [2.889, 0.52, 9.463], [5.003, 3.882, 9.725], [9.551, 6.483, 11.537], [3.003, 5.303, 5.293], [2.064, 6.485, 7.456], [0.249, 0.745, 11.016], [6.44, 4.233, 12.941], [2.239, 3.322, 9.532], [4.174, 5.482, 12.449], [3.913, 1.186, 6.565], [8.033, 6.763, 11.07], [6.619, 4.162, 9.721], [5.189, 9.902, 11.501], [1.63, 6.039, 12.008], [9.46, 9.825, 6.347], [7.163, 5.526, 10.453], [7.665, 1.368, 8.179], [1.809, 9.397, 6.088], [8.112, 7.837, 9.85], [6.841, 5.403, 7.07], [6.835, 9.361, 8.097], [7.381, 7.441, 12.377], [0.666, 3.234, 9.995], [6.793, 7.977, 8.953], [0.389, 10.054, 5.563], [3.007, 0.001, 5.856], [4.453, 0.744, 12.021], [3.948, 2.685, 5.847], [3.508, 4.32, 9.217], [1.074, 7.456, 8.291], [0.328, 6.162, 5.526], [9.141, 1.09, 8.853], [9.542, 6.713, 6.404], [3.775, 0.312, 13.442], [3.537, 4.511, 7.62], [3.498, 1.235, 10.807], [5.426, 1.954, 12.322], [0.215, 4.768, 10.108], [3.166, 1.264, 8.011], [1.465, 8.93, 7.651], [0.563, 2.324, 11.348], [3.492, 7.866, 11.52], [2.218, 7.992, 5.326], [0.353, 10.419, 12.389], [6.784, 2.805, 12.265], [8.254, 5.712, 6.291], [1.327, 0.325, 9.856], [6.946, 0.243, 7.227], [0.445, 0.255, 13.965], [10.074, 9.152, 24.282], [3.071, 2.655, 22.713], [8.32, 5.059, 24.708], [8.323, 1.244, 23.193], [10.069, 2.657, 22.71], [4.822, 1.244, 23.196], [4.64, 5.492, 19.02], [8.343, 1.438, 21.11], [3.071, 7.902, 22.697], [1.322, 10.296, 24.714], [3.851, 9.245, 15.926], [8.326, 10.301, 24.714], [10.073, 5.375, 22.894], [6.573, 9.153, 24.286], [6.571, 10.629, 22.904], [1.324, 6.49, 23.176], [8.365, 4.034, 21.136], [8.352, 6.923, 21.127], [4.819, 10.3, 24.719], [10.005, 10.116, 19.525], [10.078, 7.903, 22.694], [3.073, 3.908, 24.295], [6.572, 3.911, 24.29], [8.32, 2.615, 24.666], [3.261, 2.83, 20.562], [10.071, 3.909, 24.292], [10.074, 10.629, 22.898], [6.841, 3.768, 16.151], [4.908, 10.675, 19.431], [8.52, 5.44, 19.629], [4.824, 2.613, 24.67], [1.142, 10.226, 17.212], [6.42, 7.764, 20.584], [1.322, 1.244, 23.192], [9.869, 2.657, 20.579], [5.013, 3.924, 20.382], [1.322, 7.854, 24.652], [9.955, 8.373, 20.61], [1.323, 5.053, 24.71], [1.211, 5.864, 19.154], [4.628, 6.617, 21.08], [1.443, 9.171, 20.593], [6.572, 5.376, 22.888], [8.325, 7.86, 24.648], [6.568, 2.655, 22.71], [3.074, 5.373, 22.896], [3.239, 8.066, 20.434], [8.323, 6.493, 23.174], [3.261, 9.509, 18.892], [4.824, 5.057, 24.71], [7.086, 9.671, 14.182], [3.072, 9.151, 24.284], [1.257, 1.745, 20.804], [5.238, 8.287, 17.046], [1.318, 2.61, 24.667], [6.169, 9.844, 17.874], [4.942, 9.308, 20.89], [8.284, 5.968, 14.776], [6.574, 7.906, 22.696], [9.86, 3.536, 16.449], [2.606, 4.395, 19.578], [3.244, 1.452, 19.116], [7.576, 3.663, 18.888], [7.974, 1.199, 16.652], [4.826, 7.859, 24.648], [6.978, 7.813, 16.073], [6.712, 2.79, 20.586], [3.072, 10.627, 22.901], [7.846, 9.139, 19.944], [4.906, 1.505, 21.069], [4.823, 6.492, 23.175], [1.572, 10.625, 19.142], [5.363, 6.145, 17.089], [4.899, 3.001, 16.056], [5.122, 7.757, 18.96], [6.594, 5.964, 19.604], [8.356, 5.615, 17.531], [7.61, 0.838, 14.697], [6.691, 1.255, 19.187], [10.577, 8.832, 16.316], [4.432, 4.165, 14.683], [8.247, 10.52, 18.593], [1.387, 6.652, 20.972], [7.09, 5.73, 16.232], [5.93, 1.562, 15.198], [8.484, 2.969, 17.292], [2.948, 0.204, 15.116], [3.518, 1.658, 16.164], [9.964, 6.988, 19.234], [9.37, 1.749, 18.673], [4.627, 3.762, 17.698], [9.454, 8.284, 14.7], [1.521, 1.369, 14.376], [7.754, 7.734, 14.236], [1.269, 9.485, 14.719], [10.347, 4.312, 19.454], [0.74, 7.351, 17.022], [2.956, 6.761, 18.805], [9.541, 0.445, 14.698], [8.984, 9.345, 17.276]]}, "run_times": ["melt and quench of 2 cells with the learned potential PET-MAD, 64 runs (172 atoms): 3,466 to 6,627 s each on 4 vCPUs (AMD EPYC, Intel Xeon).", "r²SCAN relaxation, 128 runs (172 atoms): 137 to 808 s each on 16 vCPUs (AMD EPYC, Intel Xeon).", "HSE06 single point, 4 runs (172 atoms): 474 to 618 s each on 16 vCPUs (AMD EPYC)."]}